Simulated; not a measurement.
{"series": "Ions by the loss of NMe2 from Hf(NMe2)ₙ(OMe), in the gas", "what_changes": "the number of NMe2 ligands, n", "about": "These values are gathered from the members' own records, and the series may have further members that aren't given here. A pair of members is compared in the methods that have both. The methods disagree on it if two put it in opposite orders, each by more than any stated margin, and it's otherwise too close to tell if one is within that margin. Signs are counted likewise. A percentage is null where the mean size is within the margin. Agreement between methods doesn't show that they're right.", "quantities": [{"quantity": "the threshold at 0 K of dissociative attachment, with the electron on what is lost, in eV", "methods_and_checks": ["A threshold is the least energy that an electron has to bring for the parts at rest, with no barrier or resonance calculated, and a negative one means that the step gives out energy. Single points in PySCF, in a triple-zeta basis with diffuse functions (quadruple zeta for CCSD(T)), on ωB97X-D3(BJ) structures, with a shared spin–orbit shift and, unless the value is vertical, zero-point energy. A member may never have been made. Each ion has the lowest form that any start reached. Other isomers weren't searched for, and may lie lower. Thresholds of attachment aren't checked against measurements."], "members": [{"member": "e⁻ + Hf(NMe2)(OMe) → Hf(OMe) + NMe2⁻", "ωB97M-V": 3.35, "PBE0-D3(BJ)": 3.36, "r²SCAN-D4": 3.18, "B2GP-PLYP-D3(BJ)": 3.53, "CCSD(T)": 3.45}, {"member": "e⁻ + Hf(NMe2)2(OMe) → Hf(NMe2)(OMe) + NMe2⁻", "ωB97M-V": 3.16, "PBE0-D3(BJ)": 3.36, "r²SCAN-D4": 3.58, "B2GP-PLYP-D3(BJ)": 3.29}, {"member": "e⁻ + Hf(NMe2)3(OMe) → Hf(NMe2)2(OMe) + NMe2⁻", "ωB97M-V": 3.63, "PBE0-D3(BJ)": 3.5, "r²SCAN-D4": 3.41, "B2GP-PLYP-D3(BJ)": 3.69}], "agreement": {"margin": 0.05, "all methods": {"on_each_member's_sign": {"agree": 3, "disagree": 0}, "on_each_pair's_order": {"agree": 1, "disagree": 2}}, "PBE0-D3(BJ) against ωB97M-V": {"on_each_member's_sign": {"agree": 3, "disagree": 0}, "on_each_pair's_order": {"agree": 2, "disagree": 0, "too_close_to_tell": 1}, "mean_difference": 0.0267, "mean_absolute_difference_as_percent_of_the_mean_size": 3.4, "mean_absolute_difference_in_changes_between_members_as_percent_of_their_mean_size": 70.2}, "r²SCAN-D4 against ωB97M-V": {"on_each_member's_sign": {"agree": 3, "disagree": 0}, "on_each_pair's_order": {"agree": 1, "disagree": 2}, "mean_difference": 0.01, "mean_absolute_difference_as_percent_of_the_mean_size": 8.0, "mean_absolute_difference_in_changes_between_members_as_percent_of_their_mean_size": 136.2}, "B2GP-PLYP-D3(BJ) against ωB97M-V": {"on_each_member's_sign": {"agree": 3, "disagree": 0}, "on_each_pair's_order": {"agree": 3, "disagree": 0}, "mean_difference": 0.123, "mean_absolute_difference_as_percent_of_the_mean_size": 3.6, "mean_absolute_difference_in_changes_between_members_as_percent_of_their_mean_size": 25.5}}}, {"quantity": "the threshold at 0 K of dissociative ionisation, in eV", "methods_and_checks": ["A threshold is the least energy that an electron has to bring for the parts at rest, with no barrier or resonance calculated, and a negative one means that the step gives out energy. Single points in PySCF, in a triple-zeta basis with diffuse functions (quadruple zeta for CCSD(T)), on ωB97X-D3(BJ) structures, with a shared spin–orbit shift and, unless the value is vertical, zero-point energy. A member may never have been made. Each ion has the lowest form that any start reached. Other isomers weren't searched for, and may lie lower. The check that follows covers only the members that are marked as within it. On 16 measured thresholds of dissociative ionisation (of halomethanes, three hydrides and three carbonyls), ωB97M-V is off by a mean of 0.25 eV (2.1%), which passes the limit of 3% that was set beforehand, as do its trends."], "members": [{"member": "e⁻ + Hf(NMe2)(OMe) → Hf(OMe)⁺ + NMe2 + 2 e⁻", "note": "In the reference determinant of CCSD(T), Hf(OMe)⁺ is a mixture of spins (⟨S²⟩ is 0.44, against 0.00 for a pure singlet), which makes CCSD(T) less sure.", "ωB97M-V": 9.92, "PBE0-D3(BJ)": 9.89, "r²SCAN-D4": 9.68, "B2GP-PLYP-D3(BJ)": 10.02, "CCSD(T)": 10.11}, {"member": "e⁻ + Hf(NMe2)2(OMe) → Hf(NMe2)(OMe)⁺ + NMe2 + 2 e⁻", "ωB97M-V": 9.65, "PBE0-D3(BJ)": 9.49, "r²SCAN-D4": 9.47, "B2GP-PLYP-D3(BJ)": 9.6}, {"member": "e⁻ + Hf(NMe2)3(OMe) → Hf(NMe2)2(OMe)⁺ + NMe2 + 2 e⁻", "ωB97M-V": 9.55, "PBE0-D3(BJ)": 9.37, "r²SCAN-D4": 9.29, "B2GP-PLYP-D3(BJ)": 9.54}], "agreement": {"margin": 0.05, "all methods": {"on_each_member's_sign": {"agree": 3, "disagree": 0}, "on_each_pair's_order": {"agree": 3, "disagree": 0}}, "PBE0-D3(BJ) against ωB97M-V": {"on_each_member's_sign": {"agree": 3, "disagree": 0}, "on_each_pair's_order": {"agree": 3, "disagree": 0}, "mean_difference": -0.123, "mean_absolute_difference_as_percent_of_the_mean_size": 1.3, "mean_absolute_difference_in_changes_between_members_as_percent_of_their_mean_size": 40.5}, "r²SCAN-D4 against ωB97M-V": {"on_each_member's_sign": {"agree": 3, "disagree": 0}, "on_each_pair's_order": {"agree": 3, "disagree": 0}, "mean_difference": -0.227, "mean_absolute_difference_as_percent_of_the_mean_size": 2.3, "mean_absolute_difference_in_changes_between_members_as_percent_of_their_mean_size": 21.6}, "B2GP-PLYP-D3(BJ) against ωB97M-V": {"on_each_member's_sign": {"agree": 3, "disagree": 0}, "on_each_pair's_order": {"agree": 3, "disagree": 0}, "mean_difference": 0.0133, "mean_absolute_difference_as_percent_of_the_mean_size": 0.5, "mean_absolute_difference_in_changes_between_members_as_percent_of_their_mean_size": 40.5}}}, {"quantity": "the threshold at 0 K of dissociative attachment, with the electron on what remains, in eV", "methods_and_checks": ["A threshold is the least energy that an electron has to bring for the parts at rest, with no barrier or resonance calculated, and a negative one means that the step gives out energy. Single points in PySCF, in a triple-zeta basis with diffuse functions (quadruple zeta for CCSD(T)), on ωB97X-D3(BJ) structures, with a shared spin–orbit shift and, unless the value is vertical, zero-point energy. A member may never have been made. Each ion has the lowest form that any start reached. Other isomers weren't searched for, and may lie lower. Thresholds of attachment aren't checked against measurements."], "members": [{"member": "e⁻ + Hf(NMe2)2(OMe) → Hf(NMe2)(OMe)⁻ + NMe2", "ωB97M-V": 3.6, "PBE0-D3(BJ)": 3.57, "r²SCAN-D4": 3.6, "B2GP-PLYP-D3(BJ)": 3.73}, {"member": "e⁻ + Hf(NMe2)3(OMe) → Hf(NMe2)2(OMe)⁻ + NMe2", "ωB97M-V": 3.9, "PBE0-D3(BJ)": 3.77, "r²SCAN-D4": 3.73, "B2GP-PLYP-D3(BJ)": 3.91}], "agreement": {"margin": 0.05, "all methods": {"on_each_member's_sign": {"agree": 2, "disagree": 0}, "on_each_pair's_order": {"agree": 1, "disagree": 0}}, "PBE0-D3(BJ) against ωB97M-V": {"on_each_member's_sign": {"agree": 2, "disagree": 0}, "on_each_pair's_order": {"agree": 1, "disagree": 0}, "mean_difference": -0.08, "mean_absolute_difference_as_percent_of_the_mean_size": 2.1, "mean_absolute_difference_in_changes_between_members_as_percent_of_their_mean_size": 33.3}, "r²SCAN-D4 against ωB97M-V": {"on_each_member's_sign": {"agree": 2, "disagree": 0}, "on_each_pair's_order": {"agree": 1, "disagree": 0}, "mean_difference": -0.085, "mean_absolute_difference_as_percent_of_the_mean_size": 2.3, "mean_absolute_difference_in_changes_between_members_as_percent_of_their_mean_size": 56.7}, "B2GP-PLYP-D3(BJ) against ωB97M-V": {"on_each_member's_sign": {"agree": 2, "disagree": 0}, "on_each_pair's_order": {"agree": 1, "disagree": 0}, "mean_difference": 0.07, "mean_absolute_difference_as_percent_of_the_mean_size": 1.9, "mean_absolute_difference_in_changes_between_members_as_percent_of_their_mean_size": 40.0}}}]}